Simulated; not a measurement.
{"material": "amorphous Ge₇₀Zr₃₀ oxide", "nominal_atomic_percent": {"Ge": 23.33, "O": 66.67, "Zr": 10.0}, "how_its_cells_were_made": "The learned potential PET-MAD-S 1.6 cooled 6 melts of about 100 atoms (starting temperature 3500 to 3700 K) at 78 to 81 K/ps, with its pressure corrected to DFT's, to 45% of their starting temperature, and then to 300 K in a few ps. VASP, in r²SCAN+rVV10 without spin, then relaxed each glass's atoms and volume at 0 K. Springs kept the hot anions from pairing. So fast a quench leaves more disorder than a real glass has, and the composition may really crystallise or unmix.", "cell": "Number 5 of 6. One cell's values scatter about the glass's.", "atoms_in_the_cell": {"Ge": 23, "O": 66, "Zr": 10}, "structure": {"method": "A learned potential's quench, last relaxed in r²SCAN+rVV10 by our DFT code.", "cubic_cell_side_angstrom": 10.948, "positions_angstrom": {"Ge": [[10.65, 3.35, 4.71], [6.77, 8.59, 7.86], [4.42, 5.24, 0.72], [1.67, 1.77, 2.77], [8.95, 8.26, 2.76], [0.09, 8.62, 0.28], [9.84, 7.25, 5.88], [3.88, 8.56, 8.43], [3.69, 6.0, 6.23], [8.96, 0.79, 4.39], [2.77, 10.13, 10.94], [1.98, 6.24, 10.16], [8.61, 9.83, 10.0], [2.59, 3.11, 6.89], [7.96, 5.83, 7.07], [4.22, 7.26, 3.2], [4.07, 0.41, 6.88], [0.29, 1.41, 7.77], [5.71, 1.67, 9.41], [0.2, 9.91, 5.76], [6.95, 5.81, 2.36], [8.51, 3.1, 2.17], [5.17, 3.63, 5.02]], "O": [[5.78, 0.82, 10.95], [3.69, 10.02, 1.44], [10.42, 10.87, 4.49], [1.32, 6.51, 8.62], [6.99, 6.86, 8.09], [7.73, 4.14, 7.16], [2.56, 8.17, 2.81], [7.94, 9.79, 8.39], [3.05, 0.78, 10.34], [7.08, 2.43, 1.33], [2.21, 3.83, 8.49], [3.84, 2.72, 5.71], [5.18, 5.14, 5.94], [6.3, 8.97, 6.22], [2.91, 8.67, 9.88], [9.43, 3.58, 0.66], [7.74, 4.43, 3.06], [2.34, 4.86, 6.28], [3.74, 6.06, 10.28], [6.16, 5.4, 0.82], [3.28, 6.79, 4.71], [10.44, 4.77, 5.61], [0.86, 5.6, 2.92], [0.52, 1.8, 9.48], [1.04, 10.05, 0.15], [7.34, 2.31, 9.03], [10.21, 8.94, 1.77], [2.79, 1.42, 7.54], [0.71, 10.81, 7.15], [10.16, 4.08, 8.86], [1.57, 9.3, 4.85], [5.88, 6.61, 3.46], [3.4, 9.81, 7.34], [5.06, 3.7, 3.28], [5.63, 0.89, 7.71], [4.48, 2.85, 9.28], [9.46, 1.53, 7.82], [9.29, 2.32, 5.25], [3.41, 1.46, 2.92], [1.31, 0.1, 2.72], [3.9, 7.03, 7.58], [5.95, 0.47, 2.82], [4.39, 0.04, 5.17], [1.34, 2.72, 1.34], [10.07, 7.7, 4.03], [9.92, 8.69, 9.9], [9.63, 6.35, 7.52], [3.97, 3.51, 0.75], [5.48, 8.91, 8.99], [1.24, 2.6, 4.26], [1.55, 4.62, 10.8], [0.76, 2.8, 6.72], [8.19, 6.65, 5.51], [7.67, 0.33, 5.46], [7.54, 9.4, 0.38], [6.49, 2.6, 5.33], [9.84, 8.94, 6.38], [0.86, 7.03, 0.4], [8.72, 1.28, 2.71], [10.13, 3.5, 2.99], [3.65, 6.03, 2.05], [8.88, 0.55, 10.64], [7.86, 9.57, 3.2], [8.3, 6.87, 1.95], [0.67, 6.93, 5.94], [4.82, 8.89, 3.6]], "Zr": [[7.64, 2.17, 6.88], [0.3, 4.51, 1.44], [9.38, 2.53, 9.75], [0.39, 5.07, 7.53], [2.57, 2.71, 10.14], [5.06, 2.2, 2.0], [7.33, 0.18, 1.34], [3.01, 10.16, 3.35], [1.22, 7.24, 4.0], [6.18, 10.03, 4.57]]}}, "density": {"method": "The volume that VASP's r²SCAN+rVV10 gave after the learned potential's quench.", "known_error": "It was 4% from the measured density (root mean square) in 45 oxide glasses and dense films.", "g_per_cm3": 4.6}, "thermal_conductivity": {"method": "Calculated by the harmonic theory of Allen and Feldman, in r²SCAN+rVV10 without spin, by our plane-wave PAW DFT code. That relaxed the cell's atoms again at its volume, to 0.003 eV/Å, and found its force constants by perturbation theory, at 500 eV and Γ. They were interpolated to 4×4×4 wavevectors, with the long-ranged forces of the Born charges. A mode's diffusivity sums its couplings to the others by the heat flux, and we gave that sum's delta function a Gaussian's standard deviation of 1.2 meV, which is four spacings of the lower half of the modes. The modes have Bose–Einstein statistics, and the structure is frozen at every temperature. Anharmonicity, the long free paths of sound waves, any electrons' heat and a film's interfaces are left out.", "known_error": "It usually reads low, and it failed its check on films. For about 55 bulk oxide glasses at room temperature, it gave a median 0.8 of the measured value, and 0.65 to 1.1 for eight in ten. About a quarter of those were measured as diffusivities, which we multiplied by our own heat capacities. For 19 oxide and nitride films the median was 0.8 too, but that range was 0.5 to 1.6, and it predicted the changes between one laboratory's films no better than assuming none. In–Zn and In–Ga–Zn oxides read 0.45 to 0.75, and no oxide of Hf or Zr could be checked. Other temperatures are nearly unchecked, and the cold values can be much lower still, as Si₃N₄'s was at 100 K.", "at_300_k_w_per_m_k": 0.765, "along_x_y_and_z_at_300_k_w_per_m_k": [0.808, 0.808, 0.679], "by_temperature_w_per_m_k": {"100 K": 0.418, "150 K": 0.559, "200 K": 0.652, "250 K": 0.718, "300 K": 0.765, "400 K": 0.826, "500 K": 0.861, "600 K": 0.883}}, "dielectric_response": {"method": "Perturbation theory in r²SCAN+rVV10 by our DFT code, on a shifted 2×2×2 mesh, with the ions' part from the harmonic modes at Γ. One soft mode can dominate that part in a cell.", "known_error": "These weren't themselves checked against measurements. In 356 oxide cells both constants were a median 2% above those of a method in VASP, whose static constant erred by about 25% against measured oxides. That one was 1.6 to 1.8 times too high for five of nine films with much La or Zr, and only 0.4 to 0.6 of the four highest measured constants, those of Nb₂O₅, SrTa₂O₆, LaLuO₃ and a bismuth borate.", "electronic_dielectric_constant": 3.5, "static_dielectric_constant": 11.8, "mean_born_charges_e": {"Ge": 3.56, "O": -2.0, "Zr": 5.04}}, "run_times": ["r²SCAN+rVV10 relaxation, perturbation theory with a field and Allen–Feldman sums in our DFT code (99 atoms): 554 s on 16 vCPUs (AMD EPYC)."]}